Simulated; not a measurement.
{"material": "amorphous SiO₂/largely crystalline HfO₂ with an oxide layer of 50% Al and 50% Ta", "family": "dipole layers between amorphous silica and largely crystalline hafnia", "design": {"dopant": "Ta", "codopant": "Al", "share": 50}, "added_cations_1e14_per_cm2": {"Al": 3.63, "Ta": 3.63}, "method": "Learned potentials made this structure. NEP89 quenched the two films, and PET-MAD relaxed them, and then, with every mass set to 25 u, melted the middle of the stack at 5000 K, held it at 3200 K for 4.5 ps, cooled it to 1400 K in 9 ps and then to 100 K, and relaxed it. r²SCAN at 500 eV (PAW, Γ point, dipole correction) then relaxed it for up to 12 steps, towards 0.12 eV/Å. Atoms tagged 0 stayed where the potentials put them, and those tagged 2 moved as one body. The undoped stacks' and crystalline oxides' values were calculated beforehand in the DFT code, with the same PAW files. A threshold shift is the vacuum step of a blank, which is the same stack with a layer of HfO₂, less this stack's.", "check_against_measurements": "This method missed its check: for six elements, differences between mean shifts were 0.32 V off, where 0.25 was allowed and predicting no change gives 0.44. That supports a large change's direction, and not its size. The other quantities are unchecked. Measured with Al alone, in other stacks: +40 mV for each 10¹⁴/cm² (Suarez-Segovia et al., IEEE Electron Device Letters), and +0.12 V for 0.56 nm of its oxide (Zheng et al., IEEE Transactions on Electron Devices, 2022).", "limits": "There is no silicon channel, gate metal or fixed charge, and the layer was put at the interface by hand. The potentials have no explicit long-range electrostatics. PET-MAD's energies favour large dipoles more than r²SCAN's do, so it probably exaggerates differences between layers. The slab's free faces can set its gap. The melt's height is fixed by an assumed volume for each oxide, which the added thickness mostly repeats.", "note": "This is one small glass. Its step scatters from glass to glass by 0.6 to 1.2 V, depending on the layer, so only the mean of many is a prediction. A state's shares are as the DFT code divides it among the atoms, and another division would give other shares.", "zero_of_the_shifts": "The blank only adds HfO₂ to HfO₂, which should shift nothing, yet its vacuum step lies 0.26 ± 0.05 V from that of the stack with no layer, for an unknown cause. So the zero of these shifts is unsure by about that much, and those from the blank were mostly more negative than the measured ones.", "threshold_shift_of_all_cells_V": {"mean": 0.101, "standard_error": 0.066, "cells": 125, "mean_from_the_stack_with_no_layer": 0.368}, "r2SCAN": {"vacuum_step_hafnia_less_silica_eV": -1.884, "slab_gap_eV": 3.648, "highest_filled_state_shares": {"O": 0.91, "Si": 0.0, "Hf": 0.07, "Al": 0.02, "Ta": 0.0}, "lowest_empty_state_shares": {"O": 0.35, "Si": 0.01, "Hf": 0.18, "Al": 0.0, "Ta": 0.45}, "threshold_shift_V": -0.012, "largest_force_left_eV_per_angstrom": 0.067, "dopants": {"Al": {"effective_coordination_number": 4.16, "oxygen_bond_angstrom": 1.787, "share_of_its_oxygens_on_Si": 0.31, "share_of_its_oxygens_on_Hf": 0.62}, "Ta": {"effective_coordination_number": 4.65, "oxygen_bond_angstrom": 1.915, "share_of_its_oxygens_on_Si": 0.37, "share_of_its_oxygens_on_Hf": 0.58}}, "Si_O_Si_bridges": 42, "oxygens_on_one_Si": 12, "O_O_bonds": 0}, "structure_from_the_learned_potentials": {"cell_angstrom": [10.5, 10.5, 29.0], "elements": "O O O O Si Si O Si Si Si Si O O Si O O O O Si O O O Si O O O Si Si O Si Si Si Si O O O O Si O O O Si O Si O O O O Si O O O O O O Si Si O Si O O O O O Si O O O O Si O O Hf O O O O O O O O O O O O O O Hf O Hf O Hf O O Hf O O O O O Hf Hf O Hf O O O O O Hf O Hf Hf Hf O Hf O Hf O Hf O O O O O O Hf Hf Hf O Hf O O O Hf Hf Hf O O O O Hf Hf O O O Al O Ta O O O O Ta O O O O Ta O O Al O O Ta O Al Al", "tags": "111001101011111101001001001001000101011101111011100000110100111010100101112111121122211222112212121121212222222112221212121211122212112121121112111111111111111111111111", "positions_angstrom": [[2.096, 3.733, 10.806], [0.882, 7.198, 13.406], [2.87, 3.172, 13.404], [1.158, 9.436, 7.213], [10.282, 9.322, 8.02], [6.743, 5.551, 12.303], [2.782, 10.449, 13.146], [3.871, 9.848, 6.528], [2.673, 2.66, 11.852], [7.702, 5.45, 6.479], [3.933, 0.132, 9.424], [4.263, 6.918, 10.759], [0.875, 5.941, 10.946], [8.332, 7.764, 13.386], [3.945, 8.158, 13.046], [8.133, 3.595, 10.257], [6.388, 6.367, 6.28], [0.886, 9.37, 11.844], [8.786, 3.986, 8.872], [4.925, 8.612, 6.358], [10.336, 4.355, 9.197], [4.45, 1.598, 8.849], [5.206, 7.167, 7.041], [9.191, 0.228, 11.706], [5.641, 7.363, 8.606], [8.546, 9.056, 5.44], [4.121, 6.732, 12.354], [4.771, 2.083, 7.336], [7.656, 3.997, 5.745], [1.245, 4.745, 9.873], [1.164, 9.407, 5.602], [3.706, 4.853, 7.936], [9.131, 0.048, 5.843], [4.856, 4.925, 9.1], [3.899, 6.18, 7.0], [6.949, 1.594, 11.43], [9.299, 10.493, 7.472], [7.766, 2.918, 11.667], [7.899, 0.809, 14.104], [5.391, 6.029, 13.02], [9.624, 7.906, 7.559], [9.902, 9.36, 11.235], [2.887, 5.772, 12.637], [9.198, 1.062, 13.089], [5.113, 10.141, 10.381], [0.422, 7.996, 5.194], [2.578, 0.039, 10.313], [6.689, 6.01, 10.734], [5.407, 6.298, 9.789], [3.931, 3.467, 7.104], [6.352, 2.299, 7.204], [4.395, 0.877, 6.293], [0.125, 0.099, 5.136], [2.744, 9.601, 5.343], [10.401, 0.539, 14.041], [1.911, 0.083, 11.776], [9.46, 7.758, 5.923], [9.047, 8.224, 12.002], [7.792, 2.586, 6.55], [8.871, 6.288, 5.703], [6.856, 3.974, 12.47], [9.075, 2.6, 12.605], [7.973, 6.235, 13.06], [8.246, 1.367, 5.56], [4.047, 9.622, 13.603], [8.867, 2.793, 7.761], [1.406, 1.611, 11.917], [2.251, 5.004, 8.635], [7.91, 5.144, 8.085], [1.29, 5.928, 12.517], [3.472, 9.816, 8.116], [10.137, 9.305, 9.633], [0.31, 6.397, 15.135], [7.031, 9.408, 16.434], [1.464, 9.534, 23.861], [0.711, 7.073, 16.916], [7.849, 2.672, 16.48], [0.062, 2.672, 15.345], [8.392, 6.081, 20.218], [6.706, 6.036, 23.864], [10.398, 1.492, 17.627], [0.509, 4.136, 17.88], [1.778, 7.784, 22.044], [9.521, 9.539, 23.812], [9.518, 6.043, 23.819], [2.441, 2.25, 16.105], [7.668, 0.689, 18.449], [5.559, 0.786, 23.433], [4.308, 4.293, 21.851], [8.15, 6.04, 22.342], [2.536, 0.541, 18.41], [4.392, 7.593, 19.791], [4.308, 0.786, 21.846], [7.034, 4.288, 22.048], [7.123, 6.097, 18.38], [7.033, 0.788, 22.048], [3.086, 6.033, 20.176], [4.264, 6.046, 23.809], [5.552, 5.918, 19.779], [6.138, 8.142, 18.926], [5.562, 4.288, 23.436], [4.252, 0.95, 19.742], [7.032, 7.788, 22.051], [4.569, 4.16, 19.585], [1.782, 0.786, 22.044], [9.561, 0.788, 21.858], [9.52, 2.538, 23.813], [6.707, 9.538, 23.864], [1.779, 4.29, 22.038], [2.896, 9.536, 22.328], [4.265, 9.539, 23.801], [9.405, 0.897, 19.607], [1.868, 2.618, 18.385], [0.316, 0.786, 23.439], [9.56, 4.29, 21.859], [5.558, 7.787, 23.437], [9.175, 7.682, 14.805], [0.316, 4.287, 23.44], [0.448, 9.416, 19.378], [0.314, 7.785, 23.442], [0.46, 2.509, 19.85], [1.463, 6.033, 23.862], [8.489, 9.569, 20.252], [1.463, 2.54, 23.855], [2.895, 7.865, 18.332], [3.331, 9.498, 20.226], [6.326, 2.226, 17.763], [2.899, 6.038, 22.331], [8.148, 9.538, 22.34], [4.266, 2.538, 23.8], [9.786, 4.28, 19.792], [6.707, 2.537, 23.86], [6.012, 4.216, 18.064], [3.06, 2.567, 20.183], [8.151, 2.537, 22.339], [9.65, 7.874, 19.772], [2.898, 2.539, 22.326], [9.572, 9.614, 16.378], [8.489, 2.6, 20.19], [9.561, 7.785, 21.858], [0.406, 6.142, 19.644], [1.808, 6.045, 18.237], [3.705, 0.657, 16.582], [4.308, 7.786, 21.848], [1.979, 5.114, 15.737], [4.087, 2.037, 11.507], [2.096, 9.378, 18.875], [8.6, 4.588, 18.191], [6.502, 10.333, 14.817], [8.605, 7.83, 18.133], [2.979, 4.38, 18.281], [9.369, 5.062, 15.553], [5.699, 2.341, 19.851], [1.712, 3.549, 14.803], [5.153, 10.458, 18.18], [4.199, 2.213, 17.895], [0.685, 4.72, 13.494], [1.868, 10.152, 16.148], [0.2, 0.428, 15.954], [7.147, 6.691, 16.549], [7.11, 8.726, 13.854], [8.306, 8.07, 16.378], [5.664, 1.257, 15.92], [5.35, 0.037, 13.123], [9.396, 3.627, 16.653], [4.416, 9.686, 15.187], [5.416, 0.916, 11.524], [6.77, 9.63, 18.225]]}, "structure_after_r2SCAN": {"cell_angstrom": [10.5, 10.5, 29.0], "elements": "O O O O Si Si O Si Si Si Si O O Si O O O O Si O O O Si O O O Si Si O Si Si Si Si O O O O Si O O O Si O Si O O O O Si O O O O O O Si Si O Si O O O O O Si O O O O Si O O Hf O O O O O O O O O O O O O O Hf O Hf O Hf O O Hf O O O O O Hf Hf O Hf O O O O O Hf O Hf Hf Hf O Hf O Hf O Hf O O O O O O Hf Hf Hf O Hf O O O Hf Hf Hf O O O O Hf Hf O O O Al O Ta O O O O Ta O O O O Ta O O Al O O Ta O Al Al", "tags": "111001101011111101001001001001000101011101111011100000110100111010100101112111121122211222112212121121212222222112221212121211122212112121121112111111111111111111111111", "positions_angstrom": [[2.077, 3.788, 10.826], [0.906, 7.317, 13.335], [2.842, 3.22, 13.389], [1.158, 9.436, 7.213], [10.282, 9.322, 8.02], [6.745, 5.631, 12.342], [2.763, 10.481, 13.156], [3.871, 9.848, 6.528], [2.661, 2.696, 11.839], [7.702, 5.45, 6.479], [3.949, 0.128, 9.42], [4.291, 7.013, 10.798], [0.884, 6.012, 10.899], [8.293, 7.906, 13.402], [3.977, 8.214, 13.144], [8.084, 3.621, 10.239], [6.388, 6.367, 6.28], [0.865, 9.422, 11.844], [8.786, 3.986, 8.872], [4.925, 8.612, 6.358], [10.33, 4.347, 9.223], [4.45, 1.598, 8.849], [5.206, 7.167, 7.041], [9.214, 0.303, 11.722], [5.641, 7.363, 8.606], [8.546, 9.056, 5.44], [4.128, 6.81, 12.39], [4.771, 2.083, 7.336], [7.656, 3.997, 5.745], [1.238, 4.779, 9.865], [1.164, 9.407, 5.602], [3.706, 4.853, 7.936], [9.131, 0.048, 5.843], [4.826, 4.959, 9.136], [3.899, 6.18, 7.0], [6.941, 1.666, 11.497], [9.299, 10.493, 7.472], [7.767, 2.992, 11.677], [7.94, 0.943, 14.104], [5.374, 6.064, 13.054], [9.624, 7.906, 7.559], [9.886, 9.421, 11.229], [2.881, 5.85, 12.623], [9.241, 1.172, 13.08], [5.139, 10.18, 10.389], [0.422, 7.996, 5.194], [2.606, 0.016, 10.323], [6.678, 6.053, 10.765], [5.395, 6.334, 9.815], [3.931, 3.467, 7.104], [6.352, 2.299, 7.204], [4.395, 0.877, 6.293], [0.125, 0.099, 5.136], [2.744, 9.601, 5.343], [10.453, 0.716, 14.052], [1.918, 0.105, 11.768], [9.46, 7.758, 5.923], [9.005, 8.308, 11.999], [7.792, 2.586, 6.55], [8.871, 6.288, 5.703], [6.91, 4.06, 12.52], [9.117, 2.694, 12.561], [7.933, 6.368, 13.119], [8.246, 1.367, 5.56], [4.046, 9.705, 13.65], [8.867, 2.793, 7.761], [1.411, 1.634, 11.87], [2.251, 5.004, 8.635], [7.91, 5.144, 8.085], [1.288, 6.023, 12.469], [3.472, 9.816, 8.116], [10.123, 9.334, 9.634], [0.333, 6.592, 15.085], [7.076, 9.644, 16.436], [1.536, 9.833, 23.867], [0.736, 7.294, 16.856], [7.872, 2.932, 16.482], [0.075, 2.859, 15.362], [8.449, 6.377, 20.219], [6.778, 6.334, 23.87], [10.406, 1.73, 17.64], [0.558, 4.396, 17.858], [1.85, 8.082, 22.05], [9.594, 9.837, 23.818], [9.59, 6.342, 23.825], [2.468, 2.491, 16.129], [7.71, 0.959, 18.445], [5.631, 1.085, 23.439], [4.381, 4.592, 21.857], [8.223, 6.338, 22.348], [2.585, 0.818, 18.419], [4.428, 7.875, 19.796], [4.381, 1.085, 21.852], [7.106, 4.587, 22.054], [7.174, 6.365, 18.394], [7.105, 1.086, 22.054], [3.142, 6.322, 20.189], [4.337, 6.345, 23.815], [5.6, 6.205, 19.788], [6.164, 8.423, 18.922], [5.635, 4.586, 23.442], [4.306, 1.235, 19.745], [7.105, 8.086, 22.057], [4.623, 4.449, 19.587], [1.854, 1.085, 22.05], [9.633, 1.086, 21.864], [9.592, 2.836, 23.819], [6.78, 9.836, 23.87], [1.851, 4.588, 22.045], [2.969, 9.834, 22.334], [4.338, 9.837, 23.807], [9.449, 1.183, 19.599], [1.944, 2.906, 18.366], [0.388, 1.084, 23.445], [9.632, 4.588, 21.865], [5.63, 8.086, 23.443], [9.2, 7.884, 14.785], [0.389, 4.585, 23.446], [0.496, 9.692, 19.392], [0.386, 8.083, 23.448], [0.526, 2.803, 19.843], [1.535, 6.331, 23.868], [8.538, 9.86, 20.26], [1.535, 2.838, 23.861], [2.91, 8.152, 18.338], [3.378, 9.783, 20.231], [6.354, 2.489, 17.753], [2.971, 6.336, 22.337], [8.221, 9.836, 22.346], [4.338, 2.837, 23.806], [9.854, 4.553, 19.79], [6.779, 2.836, 23.866], [6.055, 4.483, 18.076], [3.124, 2.859, 20.18], [8.223, 2.836, 22.345], [9.686, 8.162, 19.779], [2.97, 2.838, 22.332], [9.622, 9.821, 16.367], [8.548, 2.893, 20.188], [9.633, 8.083, 21.864], [0.454, 6.438, 19.603], [1.845, 6.33, 18.201], [3.741, 0.896, 16.584], [4.38, 8.084, 21.854], [2.003, 5.313, 15.656], [4.076, 2.08, 11.495], [2.137, 9.666, 18.888], [8.657, 4.85, 18.194], [6.505, 10.519, 14.814], [8.642, 8.124, 18.14], [3.034, 4.675, 18.277], [9.393, 5.262, 15.514], [5.753, 2.615, 19.838], [1.713, 3.724, 14.772], [5.212, 10.747, 18.179], [4.232, 2.483, 17.881], [0.662, 4.837, 13.45], [1.906, 10.386, 16.174], [0.236, 0.654, 15.969], [7.217, 6.932, 16.559], [7.084, 8.875, 13.872], [8.361, 8.314, 16.374], [5.684, 1.471, 15.89], [5.324, 0.133, 13.131], [9.427, 3.869, 16.658], [4.428, 9.852, 15.229], [5.413, 0.971, 11.517], [6.821, 9.898, 18.217]]}, "run_times": ["melt and quench of 2 cells with the learned potential PET-MAD, 64 runs (168 atoms): 2,241 to 5,120 s each on 4 vCPUs (AMD EPYC, Intel Xeon).", "r²SCAN relaxation, 128 runs (168 atoms): 85 to 1,260 s each on 16 vCPUs (AMD EPYC, Intel Xeon).", "HSE06 single point, 3 runs (168 atoms): 426 to 1,190 s each on 16 vCPUs (AMD EPYC, Intel Xeon)."]}